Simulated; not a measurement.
{"formula": "Ca2Y", "space_group": "P-3m1", "property": "magnetic ground state among collinear orders", "method": {"name": "r²SCAN", "program": "dft", "known_error": "On metals with no moment on V to Ni or in an f shell in our tests, it told rightly whether a magnet has a net moment or is an antiferromagnet in 4 of 7, gave moments to 7 of 18 that have no magnetic order, and made weak magnets' moments several times too large. Its competing phases and elements may have used any of our builds. Put on one zero, their energies agreed within 0.13 meV per atom in nine of ten, but about one magnetic run in fifty ended in another state."}, "notes": ["The moments are spins alone, and a site's is that within a sphere whose radius is about 0.4 of its atom's shortest bond.", "r²SCAN can give a metal moments that are too large, or that the real one lacks, and can choose the wrong order."], "caution": "Some of these results are doubtful; see the notes after them.", "structure": {"cell": {"a": 3.792, "c": 9.474}, "sites": [["Ca", "2d", "1/3", "2/3", 0.3235], ["Y", "1a", 0, 0, 0]], "relaxed_in": "r²SCAN", "starting_structure": "a calculated one from the Alexandria database"}, "values": {"magnetic_order": "antiferromagnetic", "kind_of_order_is_decided_in_this_method": false, "net_moment_μB_per_formula_unit": 0.0, "site_moments_μB": {"Ca": [0.08, -0.08], "Y": [0.51, -0.51]}, "list_of_orders": [{"order": "the ground state's order (spins opposed in none of the Y–Y pairs at 3.78 Å, none at 6.55 Å and all at 9.50 Å)", "energy_meV_per_magnetic_atom": -6.6}, {"order": "parallel spins", "energy_meV_per_magnetic_atom": 0}, {"order": "spins opposed in 1/3 of the Y–Y pairs at 3.78 Å, 2/3 at 6.55 Å and all at 9.50 Å", "energy_meV_per_magnetic_atom": 9.5}, {"order": "spins opposed in 2/3 of the Y–Y pairs at 3.78 Å, 1/3 at 6.55 Å and all at 9.50 Å (0.4 μB on Y)", "energy_meV_per_magnetic_atom": 17.4}]}, "ground_state": {"method": "r²SCAN", "program": "dft", "energy_above_hull_meV_per_atom": 93}, "notes_on_the_results": {"notes": ["By their coarse meshes of k-points, the list's energies can be several meV off.", "Another structure of this formula, one built by analogy in space group P-3m1 too but with its atoms arranged differently, lies 53 meV per atom below the crystal.", "The magnetic order is undecided, since the lowest states are too close to rank with confidence. One of them has a net moment of 1.1 μB per formula unit, and the values are for another. Spins are parallel out to 7.58 Å, and opposed in all of the Y–Y pairs at 9.47 Å and in none at 10.03 Å. The spins form alternating (001) layers, 9.5 Å apart.", "This is the lowest state found from seven collinear starts. The list's distances and energies, per Y, are from rougher runs with fewer k-points, on the structure relaxed from parallel spins. With the two compared states relaxed and with the full k-points, this state lies 4.0 meV per Y below parallel spins. The list leaves out further states, from +38 up."]}}